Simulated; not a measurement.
{"formula": "Ba12Ga3O4", "space_group": "Im-3", "property": "surface energy and work function", "of": {"face": "(2 1 1)", "terminations": ["Ba, with Ba at 0.24 Å and Ba at 0.40 Å beneath it as cut", "Ba, with Ba2Ga2O2 at 0.72 Å beneath it as cut"]}, "method": {"name": "r²SCAN+rVV10 on a slab", "program": "dft", "known_error": "In our r²SCAN tests, work functions were 0.2 eV too low on average and up to 0.7 (37 faces of 16 crystals), and five elements' mean surface energies within 21% of measurement; compounds' are untested."}, "notes": ["The surface stress is rough: in our test on one face of a metal, it went from 0.8 to 1.9 N/m with the mesh and the thickness.", "The cut breaks 5.6 Ba–Ga (3.41 to 3.78 Å) and 5.6 Ba–O (2.74 Å) bonds per nm², besides 4.2 Ba–Ga (4.25 Å) contacts, for the two new faces together.", "The slab's two sides differ, so its energy and stress are their means, and any pair of numbers is in the order of the terminations.", "The slab is bare and stoichiometric. A learned potential (PET-OMat) chose its cut and starting positions, from which r²SCAN+rVV10 relaxed it, with its middle held. A reconstruction may have been missed, and no other thickness was tried."], "caution": "Some of these results are doubtful; see the notes after them.", "values": {"mean_surface_energy_J_per_m2": 0.6, "work_function_eV": [2.43, 2.37], "mean_tensile_surface_stress_averaged_over_directions_N_per_m": 0.4, "outer_atoms_move_out_from_slab_middle_A": [{"Ba": -0.32}, {"Ba": 0.25}]}, "structure": {"cell": {"a": 10.826}, "sites": [["Ba", "24g", 0, 0.2271, 0.2819], ["Ga", "6b", 0, 0.5, 0.5], ["O", "8c", 0.25, 0.25, 0.25]], "relaxed_in": "r²SCAN+rVV10", "starting_structure": "a calculated one from the Alexandria database", "slab": {"atoms": 57, "thickness_A": 13.3, "surface_cell": {"a": 9.38, "b": 15.31, "gamma": 90.0}}}, "ground_state": {"method": "r²SCAN+rVV10", "program": "dft", "energy_above_hull_meV_per_atom": 23, "magnetic_order": "none"}, "notes_on_the_results": {"notes": ["Relaxing moves Ba atoms by up to 1.4 Å, so the values are of a face that has rearranged, and may no longer end as it was cut.", "Another cut of this face, which the learned potential puts about as low or lower, wasn't calculated to the end or failed a check."]}, "run_times": {"this_property": ["The learned potential PET-OMat, first guess at the structure, which DFT may not use (19 atoms): 9 s on 4 vCPUs (Intel Xeon).", "The learned potential PET-OMat, screening and relaxations of candidate slabs, 4 runs: from 85 s to 4.7 min (both of those: at most 112 atoms, 1 face) on 16 vCPUs, summing to 14 min.", "r²SCAN+rVV10 relaxation in a fixed cell, 6 runs (cell with vacuum): from 46 s (38 atoms, 16 k-points, 4 steps) to 5.7 min (76 atoms, 12 k-points, 7 steps) on 16 vCPUs, summing to 16 min.", "r²SCAN+rVV10 relaxation in a fixed cell (57 atoms, 12 k-points, cell with vacuum, 11 steps): 15 s on one H100 GPU.", "r²SCAN+rVV10 single point, 3 runs: from 5 s (38 atoms, 36 k-points, cell with vacuum) to 10 s (76 atoms, 24 k-points, cell with vacuum) on one H100 GPU, summing to 22 s.", "r²SCAN+rVV10 single point, 4 runs: from 3.2 min (19 atoms, 324 k-points) to 7.4 min (19 atoms, 360 k-points) on 4 vCPUs (Intel Xeon), summing to 20 min.", "r²SCAN+rVV10 single point, 4 runs (cell with vacuum): from 1.7 min (57 atoms, 24 k-points) to 2.9 min (38 atoms, 25 k-points) on 16 vCPUs, summing to 8.5 min.", "Together these used 11 vCPU-hours and 37 s of an H100.", "These runs were for 7 cuts of its faces together."]}}